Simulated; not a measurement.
{"material": "amorphous LaAlO₃", "defect": "electrons trapped by the film itself, singly and as a closed-shell pair", "method": "These results are calculated by density functional theory, in the hybrid HSE06 unless a key names another functional. The film is modelled by 6 periodic cells, with no surface, which were chosen from 8 for a low energy and a wide gap. First the learned potential PET-MAD-S 1.6 quenched them from the melt at about 60 K/ps, with springs to keep hot anions from pairing. r²SCAN then aged each by keeping whichever of over 100 local disturbances lowered it, and r²SCAN+rVV10 relaxed it to zero stress. Plain r²SCAN then relaxed its atoms once more. Each site is one cell, with the deepest trap that was found in it at each charge. A pair can lie elsewhere than a single carrier, or switch several bonds, so U needn't be one trap's. Our plane-wave PAW DFT code relaxed each charge at fixed volume and spin, first in r²SCAN (500 eV) from distorted starts and from the neighbouring charges' structures, and then in HSE06 (450 eV) from the best of those, at the k-point (¼, ¼, ¼), with Γ too for the band edges. Spin–orbit coupling and zero-point motion are left out. Charged cells have Kumagai and Oba's correction, and vertical levels that of Gake et al., both in our own code, with the film's dielectric constants from perturbation theory in r²SCAN, at Γ in one to three of its cells.", "known_error": "In our tests, mostly on vacancies, H and main-group guests in oxides and nitrides, a site's thermodynamic level in HSE06 moved by 0.05 eV in VASP at the same structures (root mean square), by 0.2 in a cell four times as large, and by 0.2 with 60% more starts, which moved a mean of six sites by 0.1. Most hardly moved, and a few by 1 eV or more. Those starts moved HSE06's vertical levels by 0.4 eV, and formation energies in both HSE06 and r²SCAN by 0.2, apart from two sites in Si₃N₄. Where we compared them, HSE06's gaps of such cells lay from about 1.5 eV under measured ones (SiO₂ and AlN) to about 1 over (Nb₂O₅), so whether a level near an edge is in a real film's gap isn't settled.", "check_against_measurements": "In HSE06, eleven vertical levels in amorphous oxides were 0.9 eV from measured absorption, photoemission and detrapping energies (root mean square), which misses our bar of 0.6, though an absorption also has the attraction that these leave out. The error in a change was 1.2 eV, against 2.1 for predicting none. HSE06's thermodynamic levels in two silicate glasses failed against redox potentials in melts: under 80% of pairs were in order, and changes were worse than predicting none. A melt compensates each charge and these cells don't, and the errors follow the defect's charge, by about 1 eV for each unit.", "definitions": "A level is the Fermi level at which two relaxed charges are equal in energy, whatever barrier lies between them. A vertical level keeps the atoms of its first charge, and has no attraction between electron and hole. Each method's edges are its own highest filled and lowest empty levels of the same cell with nothing added. They can be tail states, and they and the film's own traps can lie on the miscoordinated atoms that a fast quench leaves. U is the level at which a charge gains an electron less that at which it loses one. A carrier counts as spread if under about half of it lies in a sphere of 15 atoms' volume. So small a cell can't hold a shallow, hydrogen-like state. A state with no unpaired electron is spin-restricted. Each method has its own state of each charge, which is the lowest that it found, except that one with a spread carrier has to be 0.7 eV lower to count. Charges that weren't tried can be lower, as the film itself can trap further carriers. A bond is any contact within 0.45 Å of the covalent radii's sum that no third atom bridges at over 80°.", "charges_tried": ["0", "−1", "−2"], "sites": 6, "levels": [{"charges": "0/−1", "above_valence_edge_in_hse06_ev": {"mean": 4.81, "standard_deviation": 0.15, "sites": 6}, "below_conduction_edge_in_hse06_ev": {"mean": 0.45, "standard_deviation": 0.14, "sites": 6}, "above_valence_edge_by_site_in_hse06_ev": [4.55, 4.95, 4.75, 4.96, 4.81, 4.87], "above_valence_edge_in_r2scan_ev": {"mean": 3.98, "standard_deviation": 0.16, "sites": 6}}, {"charges": "−1/−2", "above_valence_edge_in_hse06_ev": {"mean": 5.1, "standard_deviation": 0.33, "sites": 6}, "below_conduction_edge_in_hse06_ev": {"mean": 0.17, "standard_deviation": 0.35, "sites": 6}, "above_valence_edge_by_site_in_hse06_ev": [5.28, 5.09, 5.41, 4.73, 5.39, 4.68], "above_valence_edge_in_r2scan_ev": {"mean": 4.35, "standard_deviation": 0.31, "sites": 6}, "notes_on_hse06": ["At 3 of the 6 sites it lies above the conduction edge, so charge −2 is at best metastable."]}, {"charges": "0/−2", "above_valence_edge_in_hse06_ev": {"mean": 4.96, "standard_deviation": 0.13, "sites": 6}, "below_conduction_edge_in_hse06_ev": {"mean": 0.31, "standard_deviation": 0.15, "sites": 6}, "above_valence_edge_by_site_in_hse06_ev": [4.91, 5.02, 5.08, 4.84, 5.1, 4.77], "above_valence_edge_in_r2scan_ev": {"mean": 4.16, "standard_deviation": 0.12, "sites": 6}}], "vertical_levels": [{"from_charge": "−1", "to_charge": "0", "above_valence_edge_in_hse06_ev": {"mean": 3.67, "standard_deviation": 0.15, "sites": 6}, "below_conduction_edge_in_hse06_ev": {"mean": 1.59, "standard_deviation": 0.13, "sites": 6}, "above_valence_edge_by_site_in_hse06_ev": [3.45, 3.83, 3.57, 3.84, 3.66, 3.68]}, {"from_charge": "−1", "to_charge": "−2", "above_valence_edge_in_hse06_ev": {"mean": 6.03, "standard_deviation": 0.1, "sites": 2}, "below_conduction_edge_in_hse06_ev": {"mean": -0.76, "standard_deviation": 0.02, "sites": 2}, "above_valence_edge_by_site_in_hse06_ev": [5.96, null, 6.1, null, null, null], "notes_on_hse06": ["At 2 of the 6 sites it lies within the conduction band.", "At 4 of the 6 sites there is no value, as a carrier lay away from the defect, the orbital nearest the gap wasn't the defect's, the changed state wasn't found on it, or a calculation failed. The mean leaves such sites out."]}, {"from_charge": "−2", "to_charge": "−1", "above_valence_edge_in_hse06_ev": {"mean": 3.92, "standard_deviation": 0.66, "sites": 6}, "below_conduction_edge_in_hse06_ev": {"mean": 1.35, "standard_deviation": 0.68, "sites": 6}, "above_valence_edge_by_site_in_hse06_ev": [4.51, 3.25, 4.67, 3.47, 4.34, 3.25]}], "u_by_charge_in_hse06_ev": {"−1": {"mean": 0.28, "standard_deviation": 0.43, "sites": 6}}, "states_in_hse06": [{"charge": "0", "sites_where_it_is_the_lowest_of_the_charges_tried_somewhere_in_the_gap": 6, "sites_by_unpaired_electrons": {"0": 6}}, {"charge": "−1", "sites_by_where_its_carriers_lie": {"bound": 6}, "sites_where_it_is_the_lowest_of_the_charges_tried_somewhere_in_the_gap": 4, "sites_by_unpaired_electrons": {"1": 6}, "sites_by_element_with_most_spin": {"La": 6}}, {"charge": "−2", "sites_by_where_its_carriers_lie": {"bound": 6}, "sites_where_it_is_the_lowest_of_the_charges_tried_somewhere_in_the_gap": 3, "sites_by_unpaired_electrons": {"0": 6}}], "film": {"cells": 6, "atoms_in_a_cell": {"Al": 21, "La": 21, "O": 63}, "atoms_of_all_its_cells_by_number_of_bonds_in_r2scan": {"Al": {"4": 109, "5": 17}, "La": {"5": 3, "6": 33, "7": 62, "8": 23, "9": 5}, "O": {"3": 127, "4": 239, "5": 12}}, "density_in_r2scan_rvv10_g_per_cm3": 4.96, "static_dielectric_constant_in_r2scan": 16.1, "electronic_dielectric_constant_in_r2scan": 3.51, "gap_in_hse06_ev": 5.27, "gap_in_r2scan_ev": 4.18}, "run_times": ["a batch of r²SCAN relaxations in our DFT code, 64 runs (105 atoms): 17 to 1,712 s each on 16 vCPUs (AMD EPYC, Intel Xeon).", "a batch of r²SCAN single points in our DFT code, 6 runs (105 atoms): 11 to 14 s each on 16 vCPUs (AMD EPYC).", "a batch of HSE06 relaxations in our DFT code, 24 runs (105 atoms): 76 to 3,123 s each on 16 vCPUs (AMD EPYC).", "a batch of HSE06 single points in our DFT code, 12 runs (105 atoms): 31 to 462 s each on 16 vCPUs (AMD EPYC)."]}